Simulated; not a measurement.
{"formula": "Mg3ZnO4", "space_group": "Pm-3m", "property": "point defect", "of": {"defect": "O vacancy", "site": ["O", "3d", 0.5, 0, 0]}, "method": {"name": "HSE06 supercell at one k-point, with the atoms held where r²SCAN left them after a search in PBEsol, and corrected for its size", "program": "VASP 6.6.1, with our DFT code for the band gap and the permittivities, and pydefect 0.10.1 for the correction", "known_error": "Seven anion vacancies' levels were 0.5 eV from measured ones on average."}, "notes": ["Charges from +2 to 0 were calculated, in a supercell of 96 atoms whose images lie 10.3 Å apart. There, at one mean-value k-point, away from Γ, VASP relaxed seven defect structures with PBEsol, and then, with r²SCAN, the best at each charge that the defect held. A relaxation stops, often at its first step in the second functional, once it is predicted to gain under 4 meV more in the first or 8 meV in the second, and that gain is counted. One that runs out of steps may have up to 50 meV left. The size correction (after Kumagai and Oba) uses a static permittivity of 12.3. Of two sites it is on the one that is lowest at a charge of +2, by 1.07 eV in PBEsol. Its other charges were started only there, and on another site its levels may differ.", "The remaining notes are on the crystal's structure and ground state.", "The gap in r²SCAN is typically 20 to 30% too narrow, by our tests."], "caution": "Some of these results are doubtful; see the notes after them.", "values": {"host_band_gap_eV": 4.2, "stable_charges": [2, 1, 0], "further_charges_may_be_stable": true, "transition_levels": [{"charges": "+2/+1", "above_valence_band_eV": 1.89, "below_conduction_band_eV": 2.31}, {"charges": "+1/0", "above_valence_band_eV": 2.43, "below_conduction_band_eV": 1.77}]}, "structure": {"cell": {"a": 4.223}, "sites": [["Mg", "3c", 0, 0.5, 0.5], ["Zn", "1a", 0, 0, 0], ["O", "1b", 0.5, 0.5, 0.5], ["O", "3d", 0.5, 0, 0]], "relaxed_in": "r²SCAN", "starting_structure": "a calculated one from the Materials Project"}, "ground_state": {"method": "r²SCAN", "program": "our DFT code", "energy_above_hull_meV_per_atom": 22, "magnetic_order": "none"}, "notes_on_the_results": {"notes": ["VASP then ran HSE06 on three of the defect's structures and on the perfect cell, with the atoms held. Those are the states that were stable in r²SCAN or might become so, and the hybrid hasn't tested any other charge. The valence-band top is the perfect cell's highest level, moved by r²SCAN's step from its k-point to the true top, and the gap of 4.2 eV is HSE06's by our DFT code.", "As the Fermi level rises through the gap, the defect's charge goes from +2 to +1, then 0. (+2/+1) lies 1.89 eV above the valence-band top and 2.31 eV below the conduction-band bottom. (+1/0) lies 2.43 eV above the valence-band top and 1.77 eV below the conduction-band bottom. No negative state was found to be stable in the gap.", "Counting from the valence-band top, the study from r²SCAN's energies, in the same gap, has (+2/+1) at 1.96 eV; (+1/0) at 2.52 eV.", "At a charge of +2, its 4 nearest Mg (at first 2.11 Å away) move about 0.2 Å outwards, and its 2 nearest Zn (at first 2.11 Å away) move about 0.15 Å outwards. At a charge of +1, with one unpaired electron, its 4 nearest Mg (at first 2.11 Å away) move about 0.1 Å outwards, and its 2 nearest Zn (at first 2.11 Å away) move by under 0.05 Å on average. At a charge of 0, its 4 nearest Mg (at first 2.11 Å away) move about 0.1 Å outwards, and its 2 nearest Zn (at first 2.11 Å away) move about 0.3 Å inwards.", "No run was made at a negative charge, since the search stops where PBEsol shows no level of the defect's own for more electrons, so such a state isn't ruled out.", "HSE06 often makes so wide a gap too narrow, by a few tenths of an eV or, in the widest, by over 2 eV, so levels may lie further from one edge or both than is given, and one just inside the true gap may be missed."]}, "run_times": {"this_property": ["Our DFT code, r²SCAN single point (8 atoms, 128 k-points): 4 s on 4 vCPUs (AMD EPYC).", "Our DFT code, HSE06 single point with band energies (8 atoms, 5×5×5 k-mesh, bands at 1 k-point): 11 s on 16 vCPUs (AMD EPYC).", "Our DFT code, r²SCAN single point with band energies (8 atoms, 256 k-points, bands at 4 k-points): 3 s on 4 vCPUs (Intel Xeon 6975P-C).", "Our DFT code, r²SCAN DFPT Γ-point phonons, permittivity and Born charges with their ground state (8 atoms, 128 k-points, further k-points of its own for the field's response): 25 s on 4 vCPUs (Intel Xeon 6975P-C).", "pydefect, finite-size charge corrections, 9 runs: 2 to 3 s each on 4 vCPUs, summing to 21 s.", "Its runs, timed or not, include those on the perfect crystal, and the semilocal search for the defect's structures."]}}